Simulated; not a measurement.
{"formula": "YBO2Se", "space_group": "Cmc2_1", "property": "point defect", "of": {"defect": "N on O's site", "site": ["O", "4a", 0, 0.0315, 0.0808]}, "method": {"name": "DD-RSH-CAM supercell at one k-point, with the atoms held where r²SCAN left them after a search in PBEsol, and corrected for its size", "program": "VASP 6.6.1, with our DFT code for the band gap and the permittivities, and pydefect 0.10.1 for the correction", "known_error": "Four deep acceptors' levels were 0.4 to 1.2 eV deeper than measured."}, "notes": ["Charges from +1 to −1 were calculated, in a supercell of 50 atoms whose images lie 9.7 Å apart. There, at one mean-value k-point, away from Γ, VASP relaxed nine defect structures with PBEsol, and then, with r²SCAN, the best at each charge that the defect held. A relaxation stops, often at its first step in the second functional, once it is predicted to gain under 4 meV more in the first or 8 meV in the second, and that gain is counted. One that runs out of steps may have up to 50 meV left. The size correction (after Kumagai and Oba) uses a static permittivity of 6.2 to 11.4 by axis. Of two sites it is on the one that is lowest at a charge of −1, by 1.04 eV in PBEsol. Its other charges were started only there, and on another site its levels may differ.", "Only the nearest neighbours are listed, so longer bonds may be left out.", "The remaining notes are on the crystal's structure and ground state.", "The gap in r²SCAN is typically 20 to 30% too narrow, by our tests."], "caution": "Some of these results are doubtful; see the notes after them.", "structure": {"cell": {"a": 5.635, "b": 16.49, "c": 4.18}, "sites": [["Y", "4a", 0, 0.1805, 0], ["B", "4a", 0, 0.0403, 0.4118], ["O", "4a", 0, 0.0315, 0.0808], ["O", "4a", 0, 0.116, 0.5155], ["Se", "4a", 0, 0.31, 0.5076]], "relaxed_in": "r²SCAN", "starting_structure": "a calculated one from the Open Quantum Materials Database"}, "values": {"host_band_gap_eV": 4.31, "stable_charges": [0, -1], "transition_levels": [{"charges": "0/-1", "above_valence_band_eV": 0.12, "below_conduction_band_eV": 4.19, "kind": "shallow acceptor"}]}, "ground_state": {"method": "r²SCAN", "program": "our DFT code", "energy_above_hull_meV_per_atom": 0, "magnetic_order": "none"}, "notes_on_the_results": {"notes": ["VASP then ran DD-RSH-CAM on two of the defect's structures and on the perfect cell, with the atoms held. Those are the states that were stable in r²SCAN or might become so, and the hybrid hasn't tested any other charge. The valence-band top is the perfect cell's highest level, moved by r²SCAN's step from its k-point to the true top, and the gap of 4.3 eV is DD-RSH-CAM's by our DFT code. DD-RSH-CAM's share of exact exchange falls from 100% at short range to 25% at long range, which is the inverse of the crystal's electronic permittivity, and is half way between at 0.4 Å.", "As the Fermi level rises through the gap, the defect's charge goes from 0 to −1. (0/−1) is shallow: no deeper state of its hole was found, and a hydrogen-like model with a calculated band mass of 0.75 free-electron masses binds it by roughly 0.12 eV. No positive state was found to be stable in the gap.", "Counting from the valence-band top, the study from r²SCAN's energies, in HSE06's gap of 3.3 eV, has (0/−1) shallow, about 0.12 eV from the valence-band top by a hydrogen-like model.", "At a charge of −1, it has 2 B at 1.39 Å, where O had 2 B at 1.39 Å.", "In DD-RSH-CAM some of the charge is in a band at a charge of 0, so that state is left out.", "These further numbers aren't settled. A state at a charge of 0 isn't counted, since some of the charge is in a band. If it is counted, then by DD-RSH-CAM's own states, at 0 and −1, (0/−1) lies 0.62 eV above the valence-band top. The energy of so spread a hole depends on the cell. At its one k-point, the perfect crystal's highest filled level lies 0.21 eV below the valence-band top, and the hole gains up to 0.46 eV by exchange with itself.", "A shallow level's depth isn't the hybrid's own, since the model takes its mass and permittivity from the study in r²SCAN. In our tests on nine oxides of Zn, Cd or main-group metals, DD-RSH-CAM's gap was always wider than the measured one, by 0.7 eV on average. So this gap may be too wide, and levels may lie nearer one edge or both than is given."]}, "run_times": {"this_property": ["Our DFT code, r²SCAN DFPT permittivity and Born charges with their ground state (10 atoms, 48 k-points, further k-points of its own for the field's response): 17 s on 16 vCPUs (AMD EPYC).", "Our DFT code, RPA@r²SCAN dielectric matrix at one q-point with its ground state (10 atoms, 6 k-points, 810 empty bands, 150 eV screening cutoff): 30 s on 16 vCPUs (AMD EPYC).", "Our DFT code, DD-RSH-CAM single point (10 atoms, 48 k-points): 9.9 min on 16 vCPUs (AMD EPYC).", "Our DFT code, DD-RSH-CAM's screened stand-in single point with band energies (10 atoms, 48 k-points, bands at 2 k-points): 11 min on 16 vCPUs (AMD EPYC).", "Our DFT code, r²SCAN single point (10 atoms, 48 k-points): 8 s on 4 vCPUs (AMD EPYC).", "Our DFT code, HSE06 single point with band energies (10 atoms, 48 k-points, bands at 2 k-points): 8.1 min on 16 vCPUs (AMD EPYC).", "Our DFT code, r²SCAN single point with band energies (10 atoms, 105 k-points, bands at 4 k-points): 11 s on 4 vCPUs (AMD EPYC).", "Our DFT code, r²SCAN DFPT Γ-point phonons, permittivity and Born charges with their ground state (10 atoms, 48 k-points, further k-points of its own for the field's response): 30 s on 16 vCPUs (AMD EPYC).", "pydefect, finite-size charge corrections, 10 runs: 2 to 3 s each on 4 vCPUs, summing to 23 s.", "Its runs, timed or not, include those on the perfect crystal, and the semilocal search for the defect's structures."]}}